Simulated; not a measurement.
{"material": "amorphous SiO₂/largely crystalline HfO₂ with an oxide layer of 75% Li and 25% Na", "family": "dipole layers between amorphous silica and largely crystalline hafnia", "design": {"dopant": "Li", "codopant": "Na", "share": 25}, "added_cations_1e14_per_cm2": {"Li": 5.44, "Na": 1.81}, "method": "Learned potentials made this structure. NEP89 quenched the two films, and PET-MAD relaxed them, and then, with every mass set to 25 u, melted the middle of the stack at 5000 K, held it at 3200 K for 4.5 ps, cooled it to 1400 K in 9 ps and then to 100 K, and relaxed it. r²SCAN at 500 eV (PAW, Γ point, dipole correction) then relaxed it for up to 12 steps, towards 0.12 eV/Å. Atoms tagged 0 stayed where the potentials put them, and those tagged 2 moved as one body. The undoped stacks' and crystalline oxides' values were calculated beforehand in the DFT code, with the same PAW files. A threshold shift is the vacuum step of a blank, which is the same stack with a layer of HfO₂, less this stack's.", "check_against_measurements": "This method missed its check: for six elements, differences between mean shifts were 0.32 V off, where 0.25 was allowed and predicting no change gives 0.44. That supports a large change's direction, and not its size. The other quantities are unchecked. No measured shift was compared for Li. No measured shift was compared for Na.", "limits": "There is no silicon channel, gate metal or fixed charge, and the layer was put at the interface by hand. The potentials have no explicit long-range electrostatics. PET-MAD's energies favour large dipoles more than r²SCAN's do, so it probably exaggerates differences between layers. The slab's free faces can set its gap. The melt's height is fixed by an assumed volume for each oxide, which the added thickness mostly repeats.", "note": "This is one small glass. Its step scatters from glass to glass by 0.6 to 1.2 V, depending on the layer, so only the mean of many is a prediction. A state's shares are as the DFT code divides it among the atoms, and another division would give other shares.", "zero_of_the_shifts": "The blank only adds HfO₂ to HfO₂, which should shift nothing, yet its vacuum step lies 0.26 ± 0.05 V from that of the stack with no layer, for an unknown cause. So the zero of these shifts is unsure by about that much, and those from the blank were mostly more negative than the measured ones.", "threshold_shift_of_all_cells_V": {"mean": -1.028, "standard_error": 0.078, "cells": 127, "mean_from_the_stack_with_no_layer": -0.762}, "r2SCAN": {"vacuum_step_hafnia_less_silica_eV": -0.254, "slab_gap_eV": 4.33, "highest_filled_state_shares": {"Si": 0.0, "O": 0.95, "Hf": 0.05, "Na": 0.0, "Li": 0.0}, "lowest_empty_state_shares": {"Si": 0.2, "O": 0.67, "Hf": 0.05, "Na": 0.01, "Li": 0.08}, "threshold_shift_V": -1.254, "largest_force_left_eV_per_angstrom": 0.102, "dopants": {"Li": {"effective_coordination_number": 2.9, "oxygen_bond_angstrom": 1.958, "share_of_its_oxygens_on_Si": 0.65, "share_of_its_oxygens_on_Hf": 0.53}, "Na": {"effective_coordination_number": 4.92, "oxygen_bond_angstrom": 2.407, "share_of_its_oxygens_on_Si": 0.09, "share_of_its_oxygens_on_Hf": 1.0}}, "Si_O_Si_bridges": 42, "oxygens_on_one_Si": 12, "O_O_bonds": 0}, "structure_from_the_learned_potentials": {"cell_angstrom": [10.5, 10.5, 28.0], "elements": "Si O O O O O O Si O Si O O Si O Si Si O O O O O O O Si O Si Si Si O Si O O Si O Si O O O Si Si O O O O O O Si Si O O O O O O Si Si O O O O O Si Si O O O O Si O Si O Si O Hf Hf O Hf Hf Hf O O Hf Hf O O Hf Hf O Hf O O O O O O O Hf O Hf Hf O O O Hf O O O O O O Hf O O Hf O O O Hf O O O Hf O O O Hf O Hf O O O O O O O Hf Hf O Hf Hf O O O O O Na O O Li Li O Li Na Li Li Li", "tags": "000101010101000101100110101010011100000101101001111000110010110010111110122221212221221211212122211112212211221111111222222112211121212112212111111111111111", "positions_angstrom": [[4.192, 7.309, 6.433], [10.113, 2.678, 7.109], [5.676, 0.878, 5.311], [5.023, 2.076, 13.118], [7.445, 2.252, 6.817], [6.561, 4.232, 12.243], [2.158, 2.069, 6.588], [4.417, 6.035, 14.321], [2.629, 6.923, 6.206], [9.3, 4.905, 13.793], [1.363, 6.406, 8.534], [0.852, 7.473, 13.093], [7.486, 5.762, 8.768], [6.693, 7.176, 8.655], [5.198, 10.013, 6.13], [8.071, 0.374, 9.865], [8.448, 8.192, 6.567], [7.783, 4.776, 9.998], [1.13, 9.835, 11.81], [10.499, 6.681, 6.166], [5.989, 3.708, 5.444], [3.514, 2.639, 10.883], [0.034, 7.76, 10.627], [3.377, 1.341, 7.384], [10.316, 1.122, 13.19], [1.363, 6.176, 6.906], [8.89, 0.335, 12.847], [5.959, 2.256, 6.194], [6.491, 9.335, 12.31], [1.162, 3.162, 7.27], [6.44, 9.789, 7.152], [9.143, 4.563, 12.17], [1.373, 6.868, 10.136], [8.893, 0.459, 11.221], [8.837, 1.728, 7.414], [5.156, 6.067, 6.074], [8.263, 9.516, 8.97], [6.666, 4.734, 7.814], [5.213, 7.354, 9.272], [0.15, 8.533, 12.073], [4.788, 8.552, 5.527], [4.239, 0.151, 11.472], [4.912, 6.076, 10.172], [4.737, 2.256, 7.294], [6.496, 0.521, 10.226], [1.644, 3.34, 8.825], [6.424, 5.077, 6.22], [5.672, 9.92, 11.093], [2.783, 9.357, 17.0], [1.039, 1.831, 10.857], [8.597, 6.305, 14.176], [8.926, 6.031, 8.084], [8.643, 1.626, 9.022], [3.774, 10.405, 6.8], [3.88, 1.589, 12.172], [7.709, 5.128, 11.566], [4.245, 7.67, 8.031], [7.83, 5.786, 5.719], [5.113, 8.758, 10.121], [1.404, 4.589, 6.583], [2.649, 7.679, 10.568], [1.085, 0.898, 12.244], [8.938, 6.659, 6.574], [8.978, 0.225, 6.802], [9.612, 2.046, 17.267], [2.813, 1.052, 8.881], [1.28, 5.562, 11.281], [2.272, 2.249, 9.87], [0.469, 4.962, 13.833], [1.434, 5.953, 12.934], [7.68, 6.713, 11.656], [8.029, 9.513, 7.36], [4.19, 6.993, 15.597], [9.539, 1.529, 22.262], [4.291, 9.363, 21.161], [0.792, 7.924, 22.685], [6.04, 1.528, 22.262], [0.769, 3.272, 17.206], [9.539, 6.779, 22.261], [6.548, 2.26, 15.872], [2.541, 8.246, 20.868], [7.789, 9.366, 21.164], [2.541, 6.775, 22.258], [4.378, 9.499, 19.059], [0.787, 5.483, 22.628], [0.79, 4.112, 21.159], [7.734, 8.655, 17.063], [7.785, 5.485, 22.634], [2.638, 0.215, 18.455], [0.716, 9.973, 19.006], [7.791, 2.678, 22.688], [7.714, 0.985, 13.661], [6.04, 2.998, 20.873], [0.934, 6.685, 18.464], [7.791, 7.927, 22.689], [4.29, 7.924, 22.687], [7.789, 4.115, 21.162], [1.739, 1.627, 17.414], [7.211, 7.741, 13.336], [5.886, 0.505, 18.6], [7.815, 4.541, 19.022], [2.54, 2.996, 20.867], [4.288, 2.674, 22.687], [4.468, 8.31, 17.133], [7.785, 0.236, 22.637], [9.528, 0.276, 20.677], [4.27, 1.504, 18.299], [2.993, 5.88, 13.378], [0.793, 2.674, 22.686], [2.536, 0.271, 20.676], [9.688, 5.739, 18.558], [6.296, 7.434, 17.868], [5.925, 9.888, 16.903], [2.551, 5.5, 18.534], [9.325, 9.85, 16.875], [8.42, 3.783, 14.578], [4.321, 4.357, 19.023], [0.791, 9.362, 21.16], [9.539, 8.25, 20.873], [6.035, 0.275, 20.677], [0.787, 0.233, 22.629], [4.29, 4.113, 21.16], [2.537, 5.521, 20.675], [7.79, 9.656, 19.001], [5.398, 6.853, 13.299], [6.04, 6.776, 22.261], [6.034, 5.524, 20.675], [5.904, 5.592, 18.536], [2.321, 4.472, 16.834], [8.887, 7.069, 17.383], [4.291, 0.233, 22.632], [5.021, 4.542, 14.574], [6.041, 8.249, 20.873], [0.753, 4.123, 19.016], [9.528, 5.525, 20.676], [7.851, 3.199, 17.162], [9.42, 0.428, 18.49], [9.54, 3.0, 20.873], [2.54, 1.526, 22.26], [6.441, 3.153, 14.068], [4.29, 5.482, 22.631], [7.285, 8.544, 15.132], [6.546, 4.764, 16.871], [9.56, 4.545, 16.923], [3.999, 6.795, 18.358], [0.65, 8.458, 17.087], [9.295, 9.14, 12.866], [2.469, 1.345, 12.949], [3.14, 9.383, 10.234], [0.012, 4.047, 10.982], [7.492, 1.74, 18.522], [6.806, 0.329, 15.232], [4.304, 3.183, 16.711], [8.128, 5.862, 16.02], [4.077, 6.895, 11.653], [5.114, 4.381, 10.854]]}, "structure_after_r2SCAN": {"cell_angstrom": [10.5, 10.5, 28.0], "elements": "Si O O O O O O Si O Si O O Si O Si Si O O O O O O O Si O Si Si Si O Si O O Si O Si O O O Si Si O O O O O O Si Si O O O O O O Si Si O O O O O Si Si O O O O Si O Si O Si O Hf Hf O Hf Hf Hf O O Hf Hf O O Hf Hf O Hf O O O O O O O Hf O Hf Hf O O O Hf O O O O O O Hf O O Hf O O O Hf O O O Hf O O O Hf O Hf O O O O O O O Hf Hf O Hf Hf O O O O O Na O O Li Li O Li Na Li Li Li", "tags": "000101010101000101100110101010011100000101101001111000110010110010111110122221212221221211212122211112212211221111111222222112211121212112212111111111111111", "positions_angstrom": [[4.192, 7.309, 6.433], [10.113, 2.678, 7.109], [5.676, 0.878, 5.311], [5.047, 2.112, 13.069], [7.445, 2.252, 6.817], [6.585, 4.3, 12.235], [2.158, 2.069, 6.588], [4.404, 6.078, 14.263], [2.629, 6.923, 6.206], [9.309, 4.91, 13.766], [1.363, 6.406, 8.534], [0.848, 7.484, 13.068], [7.486, 5.762, 8.768], [6.693, 7.176, 8.655], [5.198, 10.013, 6.13], [8.068, 0.377, 9.86], [8.448, 8.192, 6.567], [7.797, 4.764, 9.98], [1.168, 9.84, 11.802], [10.499, 6.681, 6.166], [5.989, 3.708, 5.444], [3.512, 2.657, 10.87], [0.048, 7.792, 10.597], [3.377, 1.341, 7.384], [10.331, 1.119, 13.181], [1.363, 6.176, 6.906], [8.901, 0.342, 12.829], [5.959, 2.256, 6.194], [6.504, 9.359, 12.245], [1.162, 3.162, 7.27], [6.44, 9.789, 7.152], [9.168, 4.581, 12.139], [1.374, 6.874, 10.13], [8.902, 0.46, 11.204], [8.837, 1.728, 7.414], [5.156, 6.067, 6.074], [8.263, 9.516, 8.97], [6.666, 4.734, 7.814], [5.213, 7.354, 9.272], [0.163, 8.552, 12.049], [4.788, 8.552, 5.527], [4.236, 0.17, 11.454], [4.93, 6.077, 10.174], [4.737, 2.256, 7.294], [6.487, 0.542, 10.183], [1.644, 3.34, 8.825], [6.424, 5.077, 6.22], [5.661, 9.942, 11.048], [2.831, 9.506, 16.824], [1.047, 1.818, 10.845], [8.572, 6.306, 14.099], [8.926, 6.031, 8.084], [8.643, 1.626, 9.022], [3.774, 10.405, 6.8], [3.887, 1.609, 12.154], [7.743, 5.164, 11.537], [4.245, 7.67, 8.031], [7.83, 5.786, 5.719], [5.094, 8.773, 10.092], [1.404, 4.589, 6.583], [2.659, 7.663, 10.567], [1.102, 0.903, 12.239], [8.938, 6.659, 6.574], [8.978, 0.225, 6.802], [9.676, 2.188, 17.155], [2.813, 1.052, 8.881], [1.257, 5.568, 11.257], [2.274, 2.248, 9.866], [0.475, 4.983, 13.821], [1.427, 5.967, 12.904], [7.732, 6.754, 11.569], [8.029, 9.513, 7.36], [4.176, 7.076, 15.5], [9.577, 1.664, 22.093], [4.33, 9.498, 20.992], [0.831, 8.059, 22.517], [6.078, 1.663, 22.094], [0.824, 3.414, 17.008], [9.577, 6.914, 22.092], [6.538, 2.335, 15.826], [2.579, 8.381, 20.7], [7.827, 9.501, 20.996], [2.579, 6.91, 22.089], [4.418, 9.627, 18.886], [0.825, 5.618, 22.459], [0.828, 4.247, 20.991], [7.778, 8.78, 16.933], [7.823, 5.62, 22.466], [2.674, 0.355, 18.282], [0.761, 10.117, 18.831], [7.83, 2.813, 22.52], [7.715, 1.004, 13.61], [6.079, 3.133, 20.704], [0.977, 6.83, 18.29], [7.83, 8.062, 22.52], [4.328, 8.059, 22.518], [7.827, 4.25, 20.994], [1.825, 1.787, 17.221], [7.202, 7.758, 13.262], [5.93, 0.638, 18.436], [7.861, 4.651, 18.852], [2.579, 3.131, 20.699], [4.326, 2.81, 22.518], [4.501, 8.442, 17.006], [7.824, 0.371, 22.468], [9.566, 0.411, 20.509], [4.313, 1.634, 18.195], [2.993, 5.91, 13.311], [0.831, 2.809, 22.517], [2.574, 0.406, 20.507], [9.753, 5.866, 18.402], [6.327, 7.55, 17.701], [5.962, 10.004, 16.743], [2.588, 5.639, 18.37], [9.357, 9.987, 16.712], [8.444, 3.773, 14.534], [4.356, 4.488, 18.842], [0.829, 9.497, 20.992], [9.577, 8.385, 20.704], [6.074, 0.41, 20.508], [0.825, 0.368, 22.461], [4.328, 4.248, 20.991], [2.575, 5.656, 20.507], [7.827, 9.771, 18.837], [5.401, 6.869, 13.231], [6.079, 6.911, 22.093], [6.072, 5.66, 20.506], [5.94, 5.714, 18.372], [2.353, 4.645, 16.652], [8.912, 7.194, 17.264], [4.329, 0.368, 22.464], [4.979, 4.578, 14.522], [6.08, 8.384, 20.705], [0.813, 4.251, 18.835], [9.566, 5.66, 20.507], [7.908, 3.316, 17.047], [9.457, 0.552, 18.334], [9.578, 3.135, 20.704], [2.579, 1.661, 22.091], [6.43, 3.214, 14.046], [4.328, 5.617, 22.462], [7.317, 8.632, 15.0], [6.605, 4.893, 16.707], [9.614, 4.689, 16.758], [4.036, 6.936, 18.238], [0.701, 8.599, 16.871], [9.317, 9.156, 12.834], [2.482, 1.369, 12.94], [3.103, 9.383, 10.31], [-0.013, 4.075, 10.903], [7.551, 1.857, 18.404], [6.737, 0.354, 15.1], [4.303, 3.301, 16.645], [8.145, 5.981, 15.956], [4.071, 6.896, 11.651], [5.138, 4.395, 10.879]]}, "run_times": ["melt and quench of 2 cells with the learned potential PET-MAD, 64 runs (156 atoms): 2,222 to 4,991 s each on 4 vCPUs (AMD EPYC, Intel Xeon).", "r²SCAN relaxation, 127 runs (156 atoms): 95 to 758 s each on 16 vCPUs (AMD EPYC, Intel Xeon).", "HSE06 single point, 4 runs (156 atoms): 324 to 595 s each on 16 vCPUs (AMD EPYC, Intel Xeon)."]}